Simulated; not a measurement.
{"formula": "Rh2MnGe", "space_group": "P4/mmm", "property": "orbital make-up of the electronic states", "method": {"name": "r²SCAN, with Löwdin's projections of the states", "program": "our DFT code", "known_error": "In our tests on 61 crystals, our DFT code and VASP agreed within 0.05 eV on a centre and 1 point on a share nine times in ten, but another choice of orbitals often changes a share by 10 to 60% of itself, and typically moves a centre by 0.1 eV, or by 0.3 for an early metal's d and 0.7 for a metal's p."}, "notes": ["Our DFT code projects the states on free atoms' orbitals, made orthogonal by Löwdin's method, and our own script averages over energy, so counts and shares are approximate.", "A shell's centre is the mean energy of the middle 80% of its filled states, over all its element's atoms, and its marks are the means around their 10% and 90% points. Its count includes its share of the bonds, so a formally empty shell has one too.", "Energies are from the Fermi level, and states are counted down to −12 eV, or −17 for Ge 4s and Ge 4p. A shell may have gaps between its marks, so its centre is a mean and needn't be a level. Weight in a distant band can pull a mark far out, and the centre too.", "Densities of states are of both spins, and are converged to about 5%, except beside narrow peaks and in dips. Those at the Fermi level are averaged over about 0.1 eV, so beside a steep edge they take in its tail.", "The rest of the states lies in shells that aren't named, such as most elements' outer s, or in no orbital, as between the atoms. Most metals' empty p shells aren't projected on, so their neighbours' counts and shares take in part of that weight.", "The remaining notes are on the crystal's structure and ground state.", "r²SCAN can give a metal moments that are too large, or that the real one lacks, and can choose the wrong order."], "values": {"filled_shells": {"Rh 4d": {"electrons_per_atom": 8.5, "centre_eV": -2.99, "lower_mark_eV": -5.3, "upper_mark_eV": -1.1}, "Mn 3d": {"electrons_per_atom": 5.5, "centre_eV": -3.05, "lower_mark_eV": -5.0, "upper_mark_eV": -1.2}, "Ge 4s": {"electrons_per_atom": 1.4, "centre_eV": -9.94, "lower_mark_eV": -11.3, "upper_mark_eV": -4.2}, "Ge 4p": {"electrons_per_atom": 2.8, "centre_eV": -4.8, "lower_mark_eV": -6.7, "upper_mark_eV": -1.9}}, "states_at_the_fermi_level_per_eV_per_atom": 0.36, "mean_states_per_eV_per_atom_in_ranges_from_the_fermi_level": {"−1.5 to 0 eV": 0.64, "−0.3 to 0 eV": 0.42, "0 to 0.3 eV": 0.29, "0 to 1.5 eV": 0.45}, "shares_at_the_fermi_level_percent": {"Rh 4d": 55, "Mn 3d": 13, "Ge 4p": 10, "Ge 4s": 8, "the rest": 14}, "states_at_the_fermi_level_per_eV_per_atom_of_its_element": {"Rh 4d": 0.39, "Mn 3d": 0.19, "Ge 4s": 0.11, "Ge 4p": 0.14}}, "structure": {"cell": {"a": 4.159, "c": 3.21}, "sites": [["Rh", "2e", 0, 0.5, 0.5], ["Mn", "1a", 0, 0, 0], ["Ge", "1c", 0.5, 0.5, 0]], "relaxed_in": "r²SCAN", "starting_structure": "a calculated one from the Open Quantum Materials Database"}, "ground_state": {"method": "r²SCAN", "program": "our DFT code", "energy_above_hull_meV_per_atom": 62, "magnetic_order": "ferromagnetic"}, "notes_on_the_results": {"notes": ["Within 1.5 eV of the Fermi level the density of states, per eV and atom and averaged over about 0.1 eV, is highest (1.03) at the lower end of that range. Within 1.5 eV of the Fermi level it is lowest (0.24) at +0.35 eV.", "The remaining notes are on the crystal's structure and ground state.", "The crystal lies 62 meV per atom above another structure of this formula, one from the Materials Project in space group Fm-3m."]}, "run_times": {"this_property": ["Our DFT code, r²SCAN single point with density of states (4 atoms, 891 k-points, 5,120-point k-mesh for the density of states, spin-polarised): 80 s on 4 vCPUs (Intel Xeon)."]}}